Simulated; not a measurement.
{"formula": "Er(SeO3)Cl", "space_group": "Pnma", "property": "surface energy and band edges", "of": {"face": "(0 0 1)", "termination": "OCl, with Se at 0.42 Å beneath it as cut"}, "method": {"name": "r²SCAN on a slab, with HSE06 for the band edges that are marked so", "program": "our DFT code", "known_error": "In our tests on ten faces, ionisation energies were on average 0.4 eV off in HSE06 and 0.8 in r²SCAN, and up to 1.1 and 1.7 too low (MgO), and seven faces' affinities 0.3 and 0.4 eV off on average, and up to 0.9 and 1.2; the surface energy is untested."}, "notes": ["The band edges are the crystal's own, and leave out the face's states in the gap.", "The cut breaks 4.0 Er–Cl (2.70 Å) and 4.0 Se–O (1.67 Å) bonds per nm², for the two new faces together.", "The band edges leave out the 4f levels of Er, which may really lie in the gap and set the ionisation energy or the affinity.", "The slab is bare and stoichiometric. A learned potential (PET-OMat) chose its cut and starting positions, from which r²SCAN relaxed it, with its middle held. A reconstruction may have been missed.", "The remaining notes are on the crystal's structure and ground state.", "Er is calculated as trivalent, with its 4f electrons held in the core, so their moment and levels are left out. Its PAW file is pslibrary's, regenerated with an added f projector that was set by agreement with VASP.", "The gap in r²SCAN is usually too narrow, but the 4f levels that are left out, above all Pr's and Tb's, can really lie inside a wide gap, and make the real one narrower still."], "caution": "Some of these results are doubtful; see the notes after them.", "structure": {"cell": {"a": 7.248, "b": 6.869, "c": 8.715}, "sites": [["Er", "4c", 0.1014, 0.25, 0.0386], ["Se", "4c", 0.2107, 0.25, 0.6331], ["Cl", "4c", 0.4332, 0.25, 0.1856], ["O", "4c", 0.2501, 0.25, 0.8222], ["O", "8d", 0.1397, 0.572, 0.0693]], "relaxed_in": "r²SCAN", "starting_structure": "a measured one from the Crystallography Open Database", "slab": {"atoms": 72, "thickness_A": 26.1, "surface_cell": {"a": 6.87, "b": 7.25, "gamma": 90.0}}}, "values": {"surface_energy_J_per_m2": 0.79, "ionisation_energy_eV": 7.89, "electron_affinity_eV": 2.9, "ionisation_energy_hse06_eV": 8.49, "electron_affinity_hse06_eV": 2.47, "gap_at_face_eV": 4.15, "filled_surface_states_above_valence_top_eV": 0.84, "tensile_surface_stress_averaged_over_directions_N_per_m": 0.7, "outer_atoms_move_out_from_slab_middle_A": {"O": -0.58, "Cl": 0.37}}, "ground_state": {"method": "r²SCAN", "program": "our DFT code", "energy_above_hull_meV_per_atom": 0, "magnetic_order_without_4f_moments": "none"}, "notes_on_the_results": {"notes": ["Relaxing forms new Se–O bonds of 1.61 Å in place of severed ones.", "It moves O atoms by up to 2.3 Å, so the values are of a face that has rearranged, and may no longer end as it was cut."]}, "run_times": {"this_property": ["The learned potential PET-OMat, first guess at the structure, which DFT may not use (24 atoms): 7 s on 4 vCPUs (Intel Xeon).", "The learned potential PET-OMat, screening and relaxations of candidate slabs, 3 runs (at most 128 atoms): from 2.6 min (1 face) to 13 min (13 faces) on 16 vCPUs, summing to 19 min.", "Our DFT code, r²SCAN relaxation in a fixed cell, 6 runs (cell with vacuum): from 22 s (48 atoms, 6 k-points, 6 steps) to 81 s (48 atoms, 6 k-points, 7 steps) on 16 vCPUs, summing to 5.2 min.", "Our DFT code, r²SCAN single point, 7 runs (cell with vacuum): from 10 s (48 atoms, 9 k-points) to 30 s (48 atoms, 6 k-points) on 16 vCPUs, summing to 2.2 min.", "Our DFT code, r²SCAN single point, 5 runs: from 15 s (24 atoms, 3×3×3 k-mesh) to 35 s (48 atoms, 4 k-points, cell with vacuum) on 4 vCPUs, summing to 2.0 min.", "Our DFT code, r²SCAN single point with band energies, 3 runs (72 atoms, cell with vacuum): from 59 s (6 k-points, bands at 14 k-points) to 99 s (9 k-points, bands at 16 k-points) on 16 vCPUs, summing to 3.6 min.", "Our DFT code, r²SCAN single point with band energies (24 atoms, 3×3×3 k-mesh, bands at 1 k-point): 15 s on 4 vCPUs (AMD EPYC).", "Our DFT code, HSE06 single point with band energies (24 atoms, 3×3×3 k-mesh, bands at 3 k-points): 5.0 min on 16 vCPUs (Intel Xeon).", "Our DFT code, HSE06 single point, 3 runs (48 atoms, 4 k-points, cell with vacuum): 9.9 to 66 min each on 16 vCPUs (AMD EPYC), summing to 93 min.", "Together these used 34 vCPU-hours.", "These runs were for 3 cuts of its faces together."]}}